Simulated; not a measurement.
{"material": "amorphous SiO₂/largely crystalline HfO₂ with an oxide layer of 50% Dy and 50% Nb", "family": "dipole layers between amorphous silica and largely crystalline hafnia", "design": {"dopant": "Dy", "codopant": "Nb", "share": 50}, "added_cations_1e14_per_cm2": {"Dy": 3.63, "Nb": 3.63}, "method": "Learned potentials made this structure. NEP89 quenched the two films, and PET-MAD relaxed them, and then, with every mass set to 25 u, melted the middle of the stack at 5000 K, held it at 3200 K for 4.5 ps, cooled it to 1400 K in 9 ps and then to 100 K, and relaxed it. r²SCAN in our DFT code at 500 eV (PAW, Γ point, dipole correction) then relaxed it for up to 12 steps, towards 0.12 eV/Å. Atoms tagged 0 stayed where the potentials put them, and those tagged 2 moved as one body. The undoped stacks' and crystalline oxides' values were calculated beforehand in our DFT code, with the same PAW files. A threshold shift is the vacuum step of a blank, which is the same stack with a layer of HfO₂, less this stack's. The learned potential is poor for open 4f shells, so it melted Y in place of Dy, and only the DFT relaxation tells the two apart. There Dy is trivalent, with its 4f electrons held in the core, so their levels are left out of the gap.", "check_against_measurements": "This method missed its check: for six elements, differences between mean shifts were 0.32 V off, where 0.25 was allowed and predicting no change gives 0.44. That supports a large change's direction, and not its size. The other quantities are unchecked. Measured with Dy alone, in other stacks: about −0.25 V from a 1 nm cap, of which an unknown share reached the interface (Van Elshocht et al., Journal of Vacuum Science and Technology B 27, 209, 2009). No measured shift was compared for Nb.", "limits": "There is no silicon channel, gate metal or fixed charge, and the layer was put at the interface by hand. The potentials have no explicit long-range electrostatics. PET-MAD's energies favour large dipoles more than r²SCAN's do, so it probably exaggerates differences between layers. The slab's free faces can set its gap. The melt's height is fixed by an assumed volume for each oxide, which the added thickness mostly repeats.", "note": "This is one small glass. Its step scatters from glass to glass by 0.6 to 1.2 V, depending on the layer, so only the mean of many is a prediction. A state's shares are as our DFT code divides it among the atoms, and another division would give other shares.", "caution": "Some of these results are doubtful; see the notes after them.", "zero_of_the_shifts": "The blank only adds HfO₂ to HfO₂, which should shift nothing, yet its vacuum step lies 0.26 ± 0.05 V from that of the stack with no layer, for an unknown cause. So the zero of these shifts is unsure by about that much, and those from the blank were mostly more negative than the measured ones.", "threshold_shift_of_all_cells_V": {"mean": -0.308, "standard_error": 0.074, "cells": 126, "mean_from_the_stack_with_no_layer": -0.041}, "r2SCAN": {"vacuum_step_hafnia_less_silica_eV": -0.859, "slab_gap_eV": 3.278, "highest_filled_state_shares": {"Si": 0.0, "O": 0.95, "Hf": 0.05, "Nb": 0.0, "Dy": 0.0}, "lowest_empty_state_shares": {"Si": 0.0, "O": 0.3, "Hf": 0.06, "Nb": 0.63, "Dy": 0.01}, "threshold_shift_V": -0.974, "largest_force_left_eV_per_angstrom": 0.077, "dopants": {"Dy": {"effective_coordination_number": 5.47, "oxygen_bond_angstrom": 2.266, "share_of_its_oxygens_on_Si": 0.5, "share_of_its_oxygens_on_Hf": 0.4}, "Nb": {"effective_coordination_number": 4.95, "oxygen_bond_angstrom": 1.951, "share_of_its_oxygens_on_Si": 0.1, "share_of_its_oxygens_on_Hf": 0.75}}, "Si_O_Si_bridges": 42, "oxygens_on_one_Si": 12, "O_O_bonds": 0}, "structure_from_the_learned_potentials": {"cell_angstrom": [10.5, 10.5, 30.0], "elements": "Si O O O O Si O Si O O O O O O O O Si O O O O Si Si O Si Si Si Si O O O O O O O O O Si O O O Si Si O O O Si O Si Si Si Si O O Si O O O O O O O Si Si O O Si Si O Si O O Hf O O O Hf O O Hf O Hf Hf Hf O O O Hf Hf Hf O O O O O O O O O O O Hf O Hf Hf O O O Hf Hf O Hf O Hf O O O O O Hf Hf O O O O O Hf O O O O Hf Hf O Hf O O O O O O O Hf Hf O Nb O O O Nb Dy O O O O O Dy Nb O Dy Dy O Nb O O O O O", "tags": "111110011001101000000000011101110111111111001001100110110110101100000001212111111121211212121212122122221121111111212222212221112212211122221222111111111111111111111111", "positions_angstrom": [[1.677, 9.612, 11.638], [6.003, 3.594, 11.268], [8.514, 8.046, 12.996], [2.247, 8.07, 11.481], [4.243, 0.079, 10.728], [8.188, 0.898, 7.071], [1.486, 5.811, 5.423], [4.227, 0.167, 12.362], [8.804, 9.105, 10.581], [5.612, 6.841, 7.419], [10.018, 4.666, 8.682], [8.545, 3.57, 10.633], [2.182, 7.184, 14.963], [2.063, 1.444, 8.042], [8.373, 5.69, 14.405], [3.98, 1.221, 6.094], [5.26, 0.381, 6.665], [0.76, 6.857, 7.738], [5.217, 0.581, 8.265], [10.128, 4.132, 6.175], [8.543, 2.496, 7.398], [6.962, 6.324, 8.218], [1.515, 7.2, 6.332], [6.756, 0.891, 6.259], [4.861, 9.972, 9.373], [1.425, 6.667, 11.311], [9.888, 2.674, 10.995], [8.935, 2.16, 13.966], [9.312, 0.175, 6.097], [3.385, 3.599, 11.519], [7.528, 5.732, 11.932], [1.792, 7.504, 17.551], [3.102, 7.544, 6.545], [6.331, 7.315, 13.82], [5.024, 9.572, 13.238], [0.195, 9.475, 12.298], [6.27, 9.38, 9.956], [1.954, 3.974, 12.231], [1.621, 10.31, 10.184], [10.35, 1.633, 9.76], [6.714, 5.402, 9.545], [4.781, 3.282, 12.275], [1.259, 4.335, 6.136], [4.125, 8.691, 8.68], [1.672, 5.899, 9.916], [7.865, 5.227, 7.352], [2.407, 1.551, 6.412], [10.34, 7.04, 11.395], [7.674, 6.571, 13.309], [0.943, 5.465, 8.559], [9.067, 4.085, 7.431], [7.744, 9.156, 9.365], [8.61, 4.093, 18.56], [0.387, 9.993, 7.962], [9.572, 8.409, 11.807], [1.896, 3.261, 13.636], [1.448, 0.438, 5.716], [9.549, 1.959, 12.45], [1.93, 5.616, 12.427], [7.754, 7.709, 8.65], [0.704, 3.59, 11.255], [8.077, 10.421, 8.417], [7.239, 4.561, 10.847], [1.445, 6.585, 16.235], [0.643, 8.482, 5.779], [5.111, 9.277, 6.34], [0.287, 9.986, 6.338], [4.492, 8.036, 7.223], [2.027, 2.975, 5.678], [0.948, 0.635, 8.963], [1.867, 4.512, 7.639], [4.783, 1.667, 12.782], [8.432, 9.676, 23.039], [10.289, 6.461, 16.394], [4.551, 9.669, 24.525], [5.907, 2.564, 20.426], [1.989, 9.499, 18.374], [0.951, 0.382, 19.507], [5.724, 0.668, 15.561], [4.126, 4.632, 17.19], [0.504, 2.674, 20.485], [7.768, 8.043, 20.277], [0.597, 0.915, 24.136], [7.096, 2.729, 18.674], [7.316, 0.927, 22.756], [0.025, 9.38, 17.501], [2.336, 8.118, 19.816], [5.848, 0.922, 24.15], [5.82, 7.283, 17.684], [3.189, 6.16, 23.045], [6.038, 9.47, 20.665], [1.742, 9.662, 24.563], [6.06, 6.981, 19.819], [4.551, 6.164, 24.527], [3.034, 10.174, 16.661], [1.743, 6.16, 24.564], [1.291, 2.671, 17.82], [6.996, 6.176, 24.577], [1.746, 2.661, 24.563], [2.085, 5.097, 16.633], [4.601, 4.42, 22.562], [0.599, 7.913, 24.14], [4.597, 0.917, 22.564], [0.598, 4.412, 24.139], [5.772, 2.643, 15.008], [5.9, 0.957, 18.376], [4.554, 2.672, 24.518], [0.597, 0.887, 15.956], [9.493, 4.478, 20.355], [4.404, 8.061, 20.455], [5.031, 6.034, 16.093], [4.956, 0.671, 20.422], [3.397, 2.595, 20.921], [2.2, 6.217, 19.185], [9.844, 0.927, 22.552], [7.661, 6.45, 17.108], [9.848, 7.921, 22.556], [4.601, 7.912, 22.567], [9.801, 9.676, 24.51], [5.848, 4.422, 24.152], [8.434, 6.176, 23.045], [4.09, 6.393, 18.376], [7.319, 7.924, 22.759], [6.997, 2.673, 24.572], [6.994, 9.673, 24.569], [8.879, 1.197, 18.22], [4.596, 4.18, 20.413], [8.683, 9.809, 20.871], [2.07, 0.912, 22.748], [9.802, 6.17, 24.518], [8.475, 2.582, 20.734], [8.432, 2.676, 23.041], [3.187, 9.663, 23.046], [3.53, 9.833, 21.017], [9.681, 0.971, 20.354], [6.907, 3.178, 16.585], [9.846, 4.424, 22.556], [2.075, 7.911, 22.755], [7.319, 4.429, 22.761], [2.071, 4.412, 22.75], [3.521, 6.067, 20.894], [9.804, 2.672, 24.512], [5.85, 7.92, 24.154], [3.187, 2.664, 23.041], [8.4, 6.099, 20.939], [1.99, 2.234, 19.393], [3.38, 0.826, 18.89], [3.968, 2.938, 16.126], [4.986, 4.005, 13.701], [4.81, 10.382, 17.127], [8.654, 4.636, 16.191], [9.808, 3.068, 15.024], [7.401, 8.597, 18.327], [8.521, 9.137, 16.063], [0.577, 5.344, 19.717], [5.629, 4.223, 18.597], [1.638, 2.815, 15.63], [9.039, 7.777, 17.422], [9.512, 7.619, 19.162], [4.291, 7.49, 14.536], [6.976, 9.505, 14.442], [5.492, 8.717, 16.121], [9.551, 0.305, 16.598], [4.566, 8.954, 18.474], [8.696, 0.69, 14.735], [7.421, 2.704, 13.869], [2.625, 10.445, 12.655], [3.05, 4.121, 19.031]]}, "structure_after_r2SCAN": {"cell_angstrom": [10.5, 10.5, 30.0], "elements": "Si O O O O Si O Si O O O O O O O O Si O O O O Si Si O Si Si Si Si O O O O O O O O O Si O O O Si Si O O O Si O Si Si Si Si O O Si O O O O O O O Si Si O O Si Si O Si O O Hf O O O Hf O O Hf O Hf Hf Hf O O O Hf Hf Hf O O O O O O O O O O O Hf O Hf Hf O O O Hf Hf O Hf O Hf O O O O O Hf Hf O O O O O Hf O O O O Hf Hf O Hf O O O O O O O Hf Hf O Nb O O O Nb Dy O O O O O Dy Nb O Dy Dy O Nb O O O O O", "tags": "111110011001101000000000011101110111111111001001100110110110101100000001212111111121211212121212122122221121111111212222212221112212211122221222111111111111111111111111", "positions_angstrom": [[1.599, 9.589, 11.66], [5.936, 3.478, 11.084], [8.449, 7.928, 12.9], [2.227, 8.063, 11.51], [4.153, 0.084, 10.668], [8.188, 0.898, 7.071], [1.486, 5.811, 5.423], [4.129, 0.148, 12.294], [8.812, 9.098, 10.562], [5.612, 6.841, 7.419], [10.018, 4.666, 8.682], [8.468, 3.499, 10.465], [2.038, 7.134, 14.664], [2.063, 1.444, 8.042], [8.225, 5.563, 14.25], [3.98, 1.221, 6.094], [5.26, 0.381, 6.665], [0.76, 6.857, 7.738], [5.217, 0.581, 8.265], [10.128, 4.132, 6.175], [8.543, 2.496, 7.398], [6.962, 6.324, 8.218], [1.515, 7.2, 6.332], [6.756, 0.891, 6.259], [4.861, 9.972, 9.373], [1.427, 6.65, 11.29], [9.835, 2.666, 10.849], [8.855, 2.056, 13.747], [9.312, 0.175, 6.097], [3.322, 3.547, 11.306], [7.486, 5.636, 11.784], [1.707, 7.386, 17.244], [3.102, 7.544, 6.545], [6.217, 7.242, 13.58], [4.904, 9.501, 13.097], [0.136, 9.404, 12.337], [6.271, 9.404, 9.98], [1.904, 3.922, 12.049], [1.532, 10.294, 10.211], [10.324, 1.644, 9.636], [6.617, 5.37, 9.476], [4.702, 3.238, 12.092], [1.259, 4.335, 6.136], [4.125, 8.691, 8.68], [1.714, 5.921, 9.881], [7.865, 5.227, 7.352], [2.407, 1.551, 6.412], [10.338, 7.003, 11.334], [7.568, 6.471, 13.16], [0.943, 5.465, 8.559], [9.067, 4.085, 7.431], [7.739, 9.159, 9.364], [8.482, 3.985, 18.29], [0.387, 9.993, 7.962], [9.544, 8.344, 11.777], [1.848, 3.103, 13.386], [1.448, 0.438, 5.716], [9.526, 1.888, 12.259], [1.922, 5.545, 12.352], [7.754, 7.709, 8.65], [0.615, 3.633, 11.096], [8.077, 10.421, 8.417], [7.164, 4.469, 10.722], [1.332, 6.481, 15.925], [0.643, 8.482, 5.779], [5.111, 9.277, 6.34], [0.287, 9.986, 6.338], [4.492, 8.036, 7.223], [2.027, 2.975, 5.678], [0.948, 0.635, 8.963], [1.867, 4.512, 7.639], [4.707, 1.642, 12.68], [8.313, 9.557, 22.719], [10.184, 6.348, 16.113], [4.432, 9.55, 24.205], [5.781, 2.467, 20.142], [1.892, 9.368, 18.072], [0.872, 0.27, 19.201], [5.632, 0.573, 15.316], [4.005, 4.54, 16.884], [0.394, 2.547, 20.187], [7.669, 7.926, 19.983], [0.478, 0.795, 23.816], [6.975, 2.614, 18.407], [7.198, 0.808, 22.436], [-0.076, 9.243, 17.226], [2.213, 7.996, 19.519], [5.73, 0.803, 23.83], [5.73, 7.163, 17.397], [3.07, 6.041, 22.725], [5.918, 9.355, 20.364], [1.623, 9.543, 24.244], [5.951, 6.866, 19.525], [4.432, 6.044, 24.207], [2.922, 10.045, 16.344], [1.625, 6.04, 24.244], [1.137, 2.584, 17.541], [6.878, 6.056, 24.258], [1.628, 2.541, 24.243], [1.989, 4.992, 16.292], [4.482, 4.3, 22.242], [0.48, 7.793, 23.821], [4.478, 0.798, 22.244], [0.48, 4.293, 23.82], [5.7, 2.545, 14.757], [5.822, 0.824, 18.116], [4.435, 2.552, 24.199], [0.542, 0.718, 15.653], [9.393, 4.356, 20.059], [4.286, 7.942, 20.138], [4.891, 5.968, 15.808], [4.851, 0.55, 20.128], [3.268, 2.486, 20.597], [2.08, 6.102, 18.878], [9.725, 0.807, 22.232], [7.558, 6.321, 16.848], [9.73, 7.802, 22.237], [4.483, 7.792, 22.247], [9.683, 9.556, 24.19], [5.729, 4.303, 23.832], [8.316, 6.056, 22.725], [3.985, 6.283, 18.098], [7.2, 7.804, 22.439], [6.878, 2.554, 24.252], [6.875, 9.554, 24.249], [8.813, 1.077, 17.94], [4.48, 4.079, 20.091], [8.573, 9.692, 20.558], [1.952, 0.793, 22.428], [9.684, 6.051, 24.198], [8.367, 2.451, 20.43], [8.314, 2.557, 22.721], [3.068, 9.544, 22.726], [3.401, 9.735, 20.675], [9.579, 0.842, 20.035], [6.842, 3.048, 16.316], [9.727, 4.305, 22.236], [1.956, 7.791, 22.435], [7.2, 4.31, 22.441], [1.952, 4.292, 22.43], [3.387, 5.944, 20.586], [9.686, 2.553, 24.192], [5.731, 7.8, 23.834], [3.068, 2.544, 22.722], [8.294, 5.975, 20.627], [1.876, 2.122, 19.091], [3.309, 0.742, 18.527], [3.891, 2.815, 15.86], [4.928, 3.986, 13.495], [4.682, 10.305, 16.864], [8.607, 4.498, 16.007], [9.737, 2.932, 14.816], [7.3, 8.484, 18.039], [8.431, 9.041, 15.808], [0.454, 5.199, 19.355], [5.517, 4.11, 18.283], [1.567, 2.641, 15.374], [8.938, 7.667, 17.15], [9.419, 7.499, 18.884], [4.164, 7.458, 14.298], [6.875, 9.398, 14.234], [5.408, 8.625, 15.863], [9.483, 0.19, 16.311], [4.449, 8.845, 18.17], [8.603, 0.577, 14.477], [7.348, 2.6, 13.598], [2.539, 10.468, 12.638], [2.941, 4.007, 18.708]]}, "notes_on_the_results": {"known_limit": "Where our DFT code holds a lanthanide's 4f shell in the core, it uses pslibrary's PAW files with an added f projector. That projector was set by agreement with VASP, so a repeat in VASP isn't wholly independent. "}, "run_times": ["melt and quench of 2 cells with the learned potential PET-MAD, 64 runs (168 atoms): 1,987 to 5,715 s each on 4 vCPUs (AMD EPYC, Intel Xeon).", "r²SCAN relaxation in our DFT code, 127 runs (168 atoms): 121 to 622 s each on 16 vCPUs (AMD EPYC, Intel Xeon).", "HSE06 single point in our DFT code, 4 runs (168 atoms): 424 to 1,151 s each on 16 vCPUs (AMD EPYC, Intel Xeon)."]}